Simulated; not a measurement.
{"formula": "NbPt3", "space_group": "P2_1/m", "property": "relaxed structure and ground state", "method": {"name": "r²SCAN0", "program": "dft", "in_general": "The crystal is relaxed with density functional theory in a plane-wave PAW code, using r²SCAN0, a hybrid of r²SCAN with a quarter of exact exchange, with spin. DFT starts from a learned potential's guess (PET-MAD or PET-OMat) where that lies near the starting structure, and from the starting structure too where the guess goes far. A few collinear magnetic orders are tried wherever a moment survives, and the relaxation keeps the starting symmetry unless such an order lowers it. All this is at 0 K, for perfectly ordered crystals, without zero-point energy, spin–orbit coupling, a Hubbard U or long-range dispersion forces. Here r²SCAN relaxes each crystal first and searches its magnetic orders. r²SCAN0 then relaxes it again on a coarser k-mesh, and its energy is corrected to the usual mesh by the change that r²SCAN shows between the two. In HSE06, where we tested it, that leaves an error of about 2 meV per atom in an insulator, and up to 20 in a metal. Where both functionals give a crystal no moments and a gap of over 0.15 eV, and r²SCAN shows that the coarser mesh displaces its structure, that is corrected in the same way."}, "notes": ["r²SCAN0 began from r²SCAN's result, and ran on a coarser k-mesh. Its energy is corrected to the usual mesh by the change that r²SCAN shows between the two, which in a metal leaves it uncertain by 5 to 20 meV per atom."], "caution": "Some of these results are doubtful; see the notes after them.", "structure": {"cell": {"a": 4.864, "b": 5.529, "c": 9.284, "beta": 100.75}, "sites": [["Nb", "2e", 0.1178, 0.25, 0.378], ["Nb", "2e", 0.2874, 0.25, 0.8728], ["Pt", "2e", 0.7085, 0.25, 0.1297], ["Pt", "2e", 0.8943, 0.25, 0.6254], ["Pt", "4f", 0.2088, 0.0017, 0.122], ["Pt", "4f", 0.3814, 0.5013, 0.6256]], "relaxed_in": "r²SCAN0", "starting_structure": "a calculated one from the Materials Project", "before_relaxation": {"space_group": "P2_1/m", "cell": {"a": 4.908, "b": 5.582, "c": 9.37, "beta": 100.65}, "sites": [["Nb", "2e", 0.1201, 0.25, 0.3779], ["Nb", "2e", 0.2867, 0.25, 0.8724], ["Pt", "2e", 0.7069, 0.25, 0.1278], ["Pt", "2e", 0.8907, 0.25, 0.6246], ["Pt", "4f", 0.2083, 0.0016, 0.1228], ["Pt", "4f", 0.3809, 0.5009, 0.6259]]}}, "values": {"volume_Å3_per_atom": 15.33, "density_g_per_cm3": 18.36, "band_gap_eV": 0.0, "magnetic_order": "none"}, "notes_on_the_results": {"notes": ["Relaxed NbPt₃: space group P2_1/m, 16 atoms in the primitive cell, 15.33 Å³ per atom, 18.36 g/cm³", "Neighbours: Nb1 has 12 Pt at 2.72 to 2.85 Å [anticuboctahedron]. Nb2 has 12 Pt at 2.70 to 2.84 Å [cuboctahedron]. Pt1 has 4 Nb (1 at 2.75, 2 at 2.76 and 1 at 2.84 Å) and 8 Pt (2 at 2.76, 2 at 2.78 and 4 at 2.81 Å) [cuboctahedron]. Pt2 has 4 Nb (1 at 2.70, 1 at 2.72 and 2 at 2.77 Å) and 8 Pt at 2.75 to 2.86 Å [anticuboctahedron]. Pt3 has 8 Pt at 2.75 to 2.85 Å and 4 Nb at 2.78 to 2.85 Å [cuboctahedron]. Pt4 has 8 Pt at 2.75 to 2.86 Å and 4 Nb (1 at 2.78, 2 at 2.79 and 1 at 2.80 Å) [anticuboctahedron]. The shortest Nb–Nb distance is 3.88 Å.", "Formation energy: −0.915 eV per atom, from bcc Nb (space group Im-3m) and fcc Pt (space group Fm-3m; taken without spin, since in our test a weakly magnetic state that lay 0.09 eV per atom lower on a coarse k-mesh couldn't be kept through a relaxation).", "Magnetism: no moments. No lower state with moments came from a search in r²SCAN, or from a start with high spins in r²SCAN0.", "r²SCAN had relaxed the crystal to 15.65 Å³ per atom.", "Band gap (r²SCAN0): none, so it is a metal."], "on_the_method": {"caveats": ["Formation energy: −0.915 eV per atom, from bcc Nb (space group Im-3m) and fcc Pt (space group Fm-3m; taken without spin, since in our test a weakly magnetic state that lay 0.09 eV per atom lower on a coarse k-mesh couldn't be kept through a relaxation)."]}}, "run_times": {"this_calculation": ["r²SCAN single point, 3 runs (16 atoms): from 13 s (140 k-points, light settings) to 25 s (60 k-points) on 4 vCPUs, summing to 57 s.", "r²SCAN single point, 11 runs: from 6 s (16 atoms, 168 k-points, light settings) to 32 s (32 atoms, 84 k-points, spin-polarised, light settings) on 16 vCPUs (AMD EPYC), summing to 3.5 min.", "r²SCAN relaxation (16 atoms, 168 k-points, 5 steps): 29 s on 16 vCPUs (AMD EPYC).", "r²SCAN0 single point (16 atoms, 60 k-points): 2.8 min on 16 vCPUs (AMD EPYC).", "r²SCAN0 single point, 2 runs (16 atoms, 60 k-points, spin-polarised): 8.6 to 14 min each on 32 vCPUs.", "r²SCAN0 relaxation (16 atoms, 60 k-points, 6 steps): 12 min on 16 vCPUs (AMD EPYC).", "Together these used 17 vCPU-hours."]}}